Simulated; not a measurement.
{"series": "Films of HfRuP (space group P-62m) with diffuse faces", "what_changes": "the face and the current's direction", "about": "These values are gathered from the members' own records, and the series may have further members that aren't given here. A pair of members is compared in the methods that have both. The methods disagree on it if two put it in opposite orders, each by more than any stated margin, and it's otherwise too close to tell if one is within that margin. Signs are counted likewise. A percentage is null where the mean size is within the margin. Agreement between methods doesn't show that they're right.", "quantities": [{"quantity": "the resistivity at 10 nm and 295 K, in µΩ cm", "methods_and_checks": ["Plane-wave PAW DFT, on perfect crystals, each at its functional's own 0 K lattice. Each film or square line is a flawless single crystal at 295 K, with the bulk's bands, and with walls that are assumed to scatter every electron diffusely. Grain boundaries, liners, surface states and confinement are left out, so the narrowest widths only show that model's limit. It's solved in the relaxation-time approximation, in which each state takes the transport time of the nearest patch of the Fermi surface in the bulk's full Boltzmann solution for scattering by phonons. A mean is over 192 evenly spread orientations, as for long grains in series. This model passed its lab check on elemental metals' films. With diffuse faces the main method differed from 16 measured rises in resistivity of thin single-crystal films, of 6 elemental metals and nearly all from one laboratory, by 39% on average (12 too low), where our limit for passing is 50%, and gave about half of the one magnet's. It differed from 12 less certain values by a factor of 1.5 on average. An earlier study of this model missed a stricter limit on more films. Lines are unchecked. No compound has a firm check. The indices count a conventional cell whose a, b and c are 6.40, 6.40 and 3.78 Å. In r²SCAN, RPBE and r²SCAN with spin–orbit coupling the program warned that its phonons hadn't converged with their meshes. Its lattice has imaginary harmonic phonons at 295 K in r²SCAN and r²SCAN with spin–orbit coupling, of up to 4.7i meV. Whether the real crystal keeps this structure wasn't calculated. By 295 K its mean free path is as short as 0.58 nm, or a few atomic spacings, where the Boltzmann equation is unreliable."], "members": [{"member": "(0001), with the current along [11-20]", "PBEsol": 448.0, "RPBE": 719.0}, {"member": "(0001), with the current at right angles to [11-20]", "PBEsol": 448.0, "RPBE": 719.0}, {"member": "(10-10), with the current along [0001]", "PBEsol": 79.2, "RPBE": 115.0}, {"member": "(10-10), with the current at right angles to [0001]", "PBEsol": 437.0, "RPBE": 705.0}, {"member": "(11-20), with the current along [0001]", "PBEsol": 79.2, "RPBE": 115.0}, {"member": "(11-20), with the current at right angles to [0001]", "PBEsol": 437.0, "RPBE": 705.0}, {"member": "(10-11), with the current along [-12-10]", "PBEsol": 445.0, "RPBE": 716.0}, {"member": "(10-11), with the current at right angles to [-12-10]", "PBEsol": 331.0, "RPBE": 527.0}], "agreement": {"margin": 3.0, "RPBE against PBEsol": {"on_each_member's_sign": {"agree": 8, "disagree": 0}, "on_each_pair's_order": {"agree": 23, "disagree": 0, "too_close_to_tell": 5}, "mean_difference": 202.0, "mean_absolute_difference_as_percent_of_the_mean_size": 59.8, "mean_absolute_difference_in_changes_between_members_as_percent_of_their_mean_size": 63.9}}}]}